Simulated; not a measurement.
{"material": "amorphous Sb₃₄Ge₁₈Se₂₅Te₂₃", "nominal_atomic_percent": {"Ge": 18.0, "Sb": 34.0, "Se": 25.0, "Te": 23.0}, "how_its_cells_were_made": "A learned potential (a NEP) cooled 6 melts of about 100 atoms (starting temperature 1200 K) at 0.7 to 2.1 K/ps, under 0.3 GPa, and another, PET-MAD, annealed them. VASP, in r²SCAN+rVV10 without spin, then relaxed each glass's atoms and volume at 0 K. The melts were cooled under a load, which was chosen to bring six trial glasses near their measured densities. So fast a quench leaves more disorder than a real glass has, and the composition may really crystallise or unmix.", "cell": "Number 1 of 6. One cell's values scatter about the glass's.", "atoms_in_the_cell": {"Ge": 18, "Sb": 34, "Se": 25, "Te": 23}, "structure": {"method": "A learned potential's quench, last relaxed in r²SCAN+rVV10 by our DFT code.", "cubic_cell_side_angstrom": 14.59, "positions_angstrom": {"Ge": [[12.41, 2.68, 10.68], [11.15, 0.85, 1.89], [0.17, 13.66, 12.46], [13.91, 10.1, 14.56], [4.11, 5.47, 8.87], [7.93, 4.9, 7.79], [3.69, 4.99, 13.95], [12.45, 13.79, 0.53], [1.66, 10.48, 5.44], [6.36, 0.9, 5.98], [0.09, 1.99, 9.99], [12.92, 8.03, 13.49], [1.08, 10.03, 1.73], [8.06, 3.93, 4.34], [5.02, 12.2, 10.77], [10.24, 5.67, 11.21], [7.04, 10.57, 3.8], [4.7, 4.14, 2.9]], "Sb": [[12.05, 2.0, 4.12], [11.87, 3.03, 8.03], [12.47, 11.05, 10.71], [13.16, 8.33, 9.91], [4.35, 10.46, 12.82], [8.76, 14.5, 2.63], [8.78, 7.39, 4.91], [7.99, 4.7, 0.57], [14.47, 13.99, 9.15], [3.7, 1.3, 11.07], [14.37, 5.51, 1.77], [3.44, 0.19, 4.71], [12.98, 11.09, 3.93], [3.62, 12.53, 0.08], [3.85, 8.75, 5.01], [4.66, 2.26, 13.69], [10.27, 7.95, 9.78], [8.5, 11.79, 12.57], [9.8, 9.3, 1.64], [7.99, 11.84, 7.62], [1.31, 4.18, 3.86], [14.32, 2.92, 0.44], [12.18, 13.94, 5.28], [12.61, 8.78, 7.09], [5.89, 14.3, 0.04], [3.1, 14.22, 7.56], [2.4, 6.17, 10.81], [10.5, 1.29, 12.06], [11.84, 0.15, 8.11], [3.26, 8.59, 1.15], [0.14, 3.2, 7.54], [0.09, 1.69, 3.05], [6.77, 4.93, 11.32], [1.03, 7.06, 7.21]], "Se": [[7.5, 8.32, 2.62], [12.18, 11.43, 1.18], [0.06, 11.11, 12.47], [12.38, 4.77, 11.93], [4.56, 10.5, 3.24], [10.56, 9.48, 4.12], [3.0, 7.05, 3.25], [5.83, 13.8, 4.36], [11.53, 13.6, 12.92], [6.92, 2.86, 2.53], [1.6, 2.65, 11.72], [5.5, 5.7, 0.92], [3.15, 5.62, 6.67], [9.79, 13.05, 4.52], [6.64, 5.56, 5.34], [0.19, 14.07, 0.29], [4.58, 2.44, 5.51], [4.6, 6.64, 12.31], [14.15, 10.92, 6.62], [8.57, 6.41, 12.84], [2.67, 13.54, 12.45], [0.34, 0.15, 6.63], [0.01, 5.47, 9.0], [9.08, 3.89, 10.1], [6.5, 13.86, 12.12]], "Te": [[8.19, 12.23, 1.01], [14.21, 8.58, 3.38], [1.24, 6.93, 14.29], [5.2, 3.1, 9.17], [10.18, 5.13, 3.57], [11.4, 2.82, 0.16], [7.22, 10.62, 10.07], [3.12, 2.24, 1.62], [8.68, 2.05, 6.06], [13.78, 5.41, 5.24], [6.0, 14.25, 8.25], [6.4, 6.88, 9.08], [10.34, 6.29, 7.39], [1.2, 12.18, 3.36], [10.88, 10.98, 7.86], [6.91, 9.62, 13.53], [7.61, 2.61, 13.38], [3.3, 11.46, 7.3], [2.34, 8.63, 9.51], [6.89, 9.47, 6.34], [9.62, 14.26, 9.69], [10.75, 9.7, 12.52], [11.37, 6.99, 0.8]]}}, "density": {"method": "The volume that VASP's r²SCAN+rVV10 gave after the learned potential's quench.", "known_error": "It was about 4% under the measured density in 32 chalcogenide glasses and films.", "g_per_cm3": 5.54}, "thermal_conductivity": {"method": "Calculated by the harmonic theory of Allen and Feldman, in r²SCAN+rVV10 without spin, by our plane-wave PAW DFT code. That relaxed the cell's atoms again at its volume, to 0.003 eV/Å, and found its force constants by perturbation theory, at 300 eV and Γ. They were interpolated to 4×4×4 wavevectors. The long-ranged forces of the Born charges are left out in this cell, where the filled and empty levels at that k-point, which may be a defect's, lie within 0.5 eV, and the levels there are smeared by 0.05 eV. A mode's diffusivity sums its couplings to the others by the heat flux, and we gave that sum's delta function a Gaussian's standard deviation of 0.32 meV, which is four spacings of the lower half of the modes. The modes have Bose–Einstein statistics, and the structure is frozen at every temperature. Anharmonicity, the long free paths of sound waves, any electrons' heat and a film's interfaces are left out.", "known_error": "It usually reads low, and it failed its check on changes. For about 35 chalcogenide glasses and films at room temperature, it gave a median of about 0.75 of the measured value, and 0.6 to 1.15 for eight in ten. Most bulk selenides read about 0.7, as did Ge₂Sb₂Te₅, the best-measured film, while one laboratory's films and two Te-rich glasses mostly read high. It followed the changes among bulk Ge–Ga–Se glasses, but among like tellurides it did worse than assuming none. Other temperatures are unchecked, and many such glasses soften or crystallise below 600 K.", "at_300_k_w_per_m_k": 0.161, "along_x_y_and_z_at_300_k_w_per_m_k": [0.174, 0.149, 0.16], "by_temperature_w_per_m_k": {"100 K": 0.149, "150 K": 0.156, "200 K": 0.159, "250 K": 0.16, "300 K": 0.161, "400 K": 0.162, "500 K": 0.162, "600 K": 0.162}}, "notes_on_the_results": {"remarks": ["1 of the 6 melts showed Bragg peaks at first, and ended amorphous only when cooled again, faster."]}, "run_times": ["r²SCAN+rVV10 relaxation, perturbation theory and Allen–Feldman sums in our DFT code (100 atoms): 1,041 s on 16 vCPUs (AMD EPYC)."]}